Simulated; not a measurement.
{"formula": "CaAgBi", "space_group": "P6_3mc", "property": "point defect", "of": {"defect": "Bi vacancy"}, "method": {"name": "r²SCAN+rVV10 supercell at one k-point, searched from several starting structures in PBEsol, corrected for its size, and set against HSE06's band edges", "program": "VASP 6.6.1, with our DFT code for the band edges and the permittivity, and pydefect 0.10.1 for the correction", "known_error": "Seven anion vacancies' levels were 0.6 eV from measured ones on average; formation energies were 0.5 eV off for Schottky and Frenkel pairs, nearly all in halides, and a like calculation of neutral oxygen vacancies was 0.8 eV off; those tests had no host whose gap r²SCAN closes."}, "caution": "Some of these results are doubtful; see the notes after them.", "values": {"host_band_gap_eV": 0.13, "stable_charges": [0], "further_charges_may_be_stable": true, "transition_levels": [], "formation_energy_with_fermi_level_at_valence_band_top_eV": {"+1": 2.36, "0": 2.3, "-1": 2.44}, "formation_energy_with_fermi_level_in_mid_gap_eV": 2.3, "growth_for_these_energies": {"favours_the_defect": "most", "chemical_potentials_from_elements_at_0_K_eV": {"Bi": -0.55}, "in_equilibrium_with": ["elemental Ag", "solid Ca₅Bi₄ from our own calculations"]}, "opposite_growth": {"chemical_potentials_from_elements_at_0_K_eV": {"Bi": 0.0}, "in_equilibrium_with": ["elemental Bi"], "adds_to_formation_energy_eV": 0.55}, "unpaired_electrons": {"0": 1}}, "structure": {"cell": {"a": 4.826, "c": 7.761}, "sites": [["Ca", "2a", 0, 0, 0], ["Ag", "2b", "1/3", "2/3", 0.1828], ["Bi", "2b", "1/3", "2/3", 0.7842]], "relaxed_in": "r²SCAN+rVV10", "starting_structure": "a calculated one from the Materials Project"}, "ground_state": {"method": "r²SCAN+rVV10", "program": "our DFT code", "energy_above_hull_meV_per_atom": 0, "magnetic_order": "none"}, "notes_on_the_results": {"notes": ["Charges from +3 to −1 were calculated, in a supercell of 48 atoms whose images lie 9.7 Å apart. There, at one mean-value k-point, away from Γ, VASP relaxed ten defect structures with PBEsol, and then, with r²SCAN+rVV10, the best at each charge that the defect held. A relaxation stops, often at its first step in the second functional, once it is predicted to gain under 4 meV more in the first or 8 meV in the second, and that gain is counted. One that runs out of steps may have up to 50 meV left. The size correction (after Kumagai and Oba) uses a static permittivity of 27 to 34 by axis, from our DFT code's perturbation theory with r²SCAN. That functional gives this crystal a direct gap of only 0.12 eV, so the permittivity is a rough one, from a coarse k-mesh that avoids the points of high symmetry.", "Aligned by the mean electrostatic potential, HSE06's valence-band top lies 0.10 eV below r²SCAN+rVV10's, and its conduction-band bottom 0.06 eV below r²SCAN+rVV10's, whose gap is 0.09 eV with the supercell's settings. Spin–orbit coupling is left out, and may narrow that gap by up to about 1 eV. Unless it is said below, a deep level stays put while those edges move, so its depth changes by that edge's shift.", "The defect is neutral at every Fermi level, with no level in the gap. No positive state was found to be stable in the gap (though the crossing (+1/0) lies only 0.06 eV inside the valence band). No negative state was found to be stable in the gap (though the crossing (0/−1) lies only 0.01 eV inside the conduction band).", "At a charge of 0, with one unpaired electron and 41% of the atoms' spin on two Ag and one Bi, its 4 nearest Ag (at first 2.90 to 3.09 Å away) move by up to 0.5 Å outwards and 0.3 Å inwards, and its 3 nearest Ca (at first 3.25 Å away) move about 0.2 Å inwards.", "In our runs such a defect very seldom keeps an odd electron at every Fermi level, so another stable charge and its level may well have been missed.", "The remaining notes are on the crystal's structure and ground state.", "In r²SCAN+rVV10, a gap as narrow as this crystal's is often half the real one, or less.", "Spin–orbit coupling takes the ground state's density of states at the Fermi level from 0.00 to 0.04 per eV per atom."]}, "run_times": {"this_property": ["Our DFT code, r²SCAN single point, 2 runs (6 atoms): 6 s (75 k-points) and 9 s (320 k-points) on 4 vCPUs (AMD EPYC).", "Our DFT code, r²SCAN single point with band energies, 6 runs (6 atoms): from 9 s (196 k-points, bands at 3 k-points) to 20 s (196 k-points, bands at 88 k-points) on 4 vCPUs (AMD EPYC), summing to 73 s.", "Our DFT code, HSE06 single point with band energies, 4 runs (6 atoms, 144 k-points): from 43 s (bands at 2 k-points) to 2.6 min (bands at 13 k-points) on 16 vCPUs (AMD EPYC), summing to 8.4 min.", "Our DFT code, r²SCAN DFPT permittivity and Born charges with their ground state (6 atoms, 75 k-points): 3.6 min on 4 vCPUs (AMD EPYC).", "Our DFT code, r²SCAN DFPT Γ-point phonons with their ground state (6 atoms, 75 k-points): 12 min on 4 vCPUs (AMD EPYC).", "pydefect, finite-size charge corrections, 9 runs: 2 to 4 s each on 4 vCPUs, summing to 22 s.", "Its runs, timed or not, include those on the perfect crystal, and any on an element, but not those behind its hull of competing phases."]}}